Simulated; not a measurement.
{"formula": "Y2RhIr", "space_group": "P4/mmm", "property": "Mössbauer parameters", "of": {"nucleus": "193Ir"}, "method": {"name": "r²SCAN", "program": "dft", "known_error": "These runs use's own PAW data, which differ from the ground state's."}, "notes": ["Spin–orbit coupling is left out, which can move the gradients at and beside Ir. In our tests it moved some heavy elements' by next to nothing, and Bi's in Bi₂Se₃ by over half."], "values": {"sites": {"Ir": {"isomer_shift_mm_per_s": 1.54, "quadrupole_splitting_mm_per_s": -0.17, "Vzz_1e21_V_per_m2": -1.1, "asymmetry": 0, "Vzz_axis": "along c"}}}, "structure": {"cell": {"a": 4.845, "c": 3.395}, "sites": [["Y", "2e", 0, 0.5, 0.5], ["Rh", "1a", 0, 0, 0], ["Ir", "1c", 0.5, 0.5, 0]], "relaxed_in": "r²SCAN", "starting_structure": "a calculated one from the Open Quantum Materials Database"}, "ground_state": {"method": "r²SCAN", "program": "dft", "energy_above_hull_meV_per_atom": 12, "magnetic_order": "none"}, "notes_on_the_results": {"notes": ["The parameters are for atoms at rest. Velocities are for the γ ray of 73 keV. The splitting has the sign of eQVzz, for the ground level's tabulated quadrupole moment Q of +751 mb (Stone, IAEA, INDC(NDS)-0833, 2021).", "At Ir, a coarser mesh of k-points changes the quadrupole splitting by 0.01 mm/s.", "By Löwdin's projections in the DFT code, Ir's d orbitals hold 8.15 electrons, and dxy + dx²−y² − (dxz + dyz)/2 − dz² is +0.02, with z along the axis of Vzz. These counts move charge from anions to cations, so they compare only between sites with like neighbours, and to about 0.03 electron. A positive imbalance makes Vzz more positive, but uneven p orbitals, which aren't counted, often outweigh it.", "The isomer shift is against Ir metal, from the density at the nucleus by a straight line that is fitted to the measured shifts of 7 sites. So few sites make the known error itself unsure, and five of them are complex ions, which we calculated in salts of our own choice.", "The remaining notes are on the crystal's structure and ground state.", "The crystal lies 12 meV per atom above another structure of this formula, one from the Materials Project in space group Fm-3m."]}, "run_times": {"this_property": ["r²SCAN single point with electric field gradients (4 atoms, 12,716 k-points): 3.0 min on 4 vCPUs (Intel Xeon).", "r²SCAN single point with electric field gradients on a coarser k-mesh as a check (4 atoms, 4,896 k-points): 21 s on 4 vCPUs (Intel Xeon).", "r²SCAN single point (4 atoms, 2,548 k-points): 20 s on 4 vCPUs (AMD EPYC).", "Together these used 15 vCPU-minutes."]}}